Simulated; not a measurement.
{"formula": "MnCo3", "space_group": "I4/mmm", "property": "magnetocrystalline anisotropy and orbital moments", "method": {"name": "r²SCAN with spin–orbit coupling, in the projected form, by second variation, summed by tetrahedra, without the spins' canting", "program": "dft", "known_error": "On 20 ferromagnetic metals in our tests, given their measured structures and orders, it had the measured easy direction for 16 and the anisotropy constant within a factor of two for 10, but another order can reverse its sign. r²SCAN has no unique form for spins that can tilt. On 60 random magnets with small cells, in the DFT code but with smearing, older PAW data and coarser k-meshes, the spin–orbit part in its multicollinear form, which we trust less, differed from the projected form's by a median of 21%, and had the other sign for 6."}, "notes": ["These values belong to the calculated collinear order, which may well not be the real one, and another order would have others.", "The anisotropy is for 0 K, and includes the dipolar energy. We haven't tested the orbital moments against measurements.", "An element's sites are numbered as they come in the structure.", "The remaining notes are on the crystal's structure and ground state.", "r²SCAN puts the magnetic metals Cr, Fe and Co too low in energy beside many of their compounds, so one that has been made can seem unstable, most of all where that element is among its competing phases.", "r²SCAN can give a metal moments that are too large, or that the real one lacks, and can choose the wrong order."], "caution": "The crystal's structure or ground state is in some doubt; see the notes after the results.", "structure": {"cell": {"a": 4.019, "c": 11.407}, "sites": [["Mn", "4e", 0, 0, 0.1256], ["Co", "4c", 0, 0.5, 0], ["Co", "4d", 0, 0.5, 0.25], ["Co", "4e", 0, 0, 0.3763]], "relaxed_in": "r²SCAN", "starting_structure": "a calculated one from the Alexandria database"}, "values": {"anisotropy_constant_MJ_per_m3": -0.32, "anisotropy_energy_meV_per_magnetic_atom": -0.023, "easy_plane_at_right_angles_to": "c", "direction_is_clear_of_the_k_point_error": true, "field_that_turns_it_out_of_the_plane_T": 0.35, "spin_magnetisation_T": 2.29, "orbital_moments_μB": {"spins along c": {"Mn": 0.015, "Co1": 0.065, "Co2": 0.064, "Co3": 0.084}, "spins along a": {"Mn": 0.015, "Co1": 0.067, "Co2": 0.066, "Co3": 0.085}}}, "measured": ["Measured on Co0.75Mn0.25 (alloy, Fm-3m): saturation moment per atom 0.5 μB (magnetisation)."], "ground_state": {"method": "r²SCAN", "program": "dft", "energy_above_hull_meV_per_atom": 7, "magnetic_order": "ferromagnetic"}, "notes_on_the_results": {"notes": ["Spin–orbit coupling is added to the collinear state by second variation. In r²SCAN the spin moments within atomic spheres are Mn 3.35, Co1 1.95, Co2 1.93, Co3 2.19 μB. The magnetic atoms are taken to be those of Mn, Co1, Co2 and Co3.", "The spins lie in the plane at right angles to c. Along c they cost 0.0232 meV per magnetic atom more, so K = −0.323 MJ/m³, to within about 0.019 from the k-points and how they are summed.", "In meV per magnetic atom, the energy along a less that along c is made of −0.0213 from spin–orbit coupling in second variation with smearing, −0.0028 from removing the smearing and +0.0009 from the dipolar fields between the atoms (without a sample's shape). Half the change in each element's spin–orbit energy is Mn +0.0044, Co −0.0252. That splits what two elements cause together equally between them, and would add up to the first part if second order were exact.", "Orbital moments are means over a site's atoms, projected on orthogonalised (Löwdin) atomic orbitals, in second variation, and positive where parallel to the atom's spin.", "As a magnet it has no easy axis, and so no magnetic hardness.", "The dipolar part is summed over the spin density of the run without spin–orbit coupling. It leaves out each atom's field on itself, taking an atom to be all the points that lie nearest to it.", "In its projected form, r²SCAN sees the spin density only along the direction that is being tested, so a tilt of the spins away from that direction has no exchange field. Symmetry lets the spins cant when they lie along some of these directions. The projected form leaves out the energy of that canting, which can exceed the whole anisotropy, and reverse its sign.", "The finest k-mesh has 4,096 points. The directions' energies are summed on it by tetrahedra, which have no smearing but converge more slowly with the k-mesh. The density, the spin and orbital moments and the elements' shares have a Gaussian smearing of 0.1 eV. The PAW data and the cutoff, of 561 eV, are the defaults of the DFT code.", "The remaining notes are on the crystal's structure and ground state.", "The crystal's relaxation moved far from the starting structure."]}, "run_times": {"this_property": ["r²SCAN single point (8 atoms, 512 k-points, spin-polarised): 23 s on 4 vCPUs (Intel Xeon).", "NumPy and SciPy, dipolar sum over the spin density: 7 s on 4 vCPUs (Intel Xeon).", "r²SCAN single point with force-theorem magnetic anisotropy, continued from the converged state, 2 runs (8 atoms, 512 k-points, spin-polarised): 49 s and 3.1 min (4,096-point k-mesh for the non-self-consistent bands) on 4 vCPUs (Intel Xeon).", "Together these used 18 vCPU-minutes."]}}